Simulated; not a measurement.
{"material": "amorphous Ge₃₃Ti₂₇Si₂₄Ta₁₆ oxide", "family": "optical oxide films and glasses", "design": {"base": "Ge", "second": "Ti", "second_percent": 27, "third": "Si", "third_percent": 24, "fourth": "Ta", "fourth_percent": 16}, "nominal_atomic_percent": {"Ge": 10.71, "O": 67.53, "Si": 7.79, "Ta": 5.19, "Ti": 8.77}, "method": "One cell of this glass, which learned potentials quenched from the melt and DFT then relaxed. One cell's values scatter about the glass's. Springs kept the hot anions from pairing. So fast a quench leaves more disorder than a real glass has, and the composition may really crystallise or unmix. VASP then calculated the cells in r²SCAN+rVV10 at one k-point, without spin. A cell counts as relaxed if no force is over 0.15 eV/Å. A learned potential proposes how the ions follow a strain or a field, and directions in which it slides are pinned. That can leave one cell's modulus a fifth too high. The moduli are Voigt's averages, an upper bound. Neighbours are counted within 1.32 times the cation's usual distance to its three nearest anions, and their means are over the cations. The mean bond length averages each kind of bond's median. The formation energy is from the elements' crystals and molecules, whose runs had their own cutoff and k-meshes, with no correction. The electrons' responses are plain r²SCAN's. The spectrum is of independent electrons on a finer mesh, with the empty bands raised by HSE06's shift. Tauc's line is fitted where α is 30,000 to 200,000 per cm, and no gap is given where it ends well below the cells' lowest transitions. The index is at 633 nm, from ε∞ in a finite field, with that spectrum's dispersion.", "check_against_measurements": {"summary": "Against measurements on dense films and bulk glasses of oxides and oxynitrides, this method's mean error, and its root-mean-square error in a change, were: density 1% low and 5% (45 cases); Young's modulus 18% low and 21% (29 cases); index 1% high and 3% (34 cases); dielectric constant κ 3% low and 37% (76 cases); Tauc gap 13% low and 23% (31 cases, and 1 with no value). Over amorphous materials of all sorts, they were 1% high and 2% for 50 bond lengths, and 1% high and 13% for 53 coordination numbers. No formation energy or thermal conductivity was compared.", "properties": {"density": {"bar": "met", "least_change_taken_as_resolved": "12%"}, "Young's modulus": {"bar": "missed, with an error in a change of 21% (23% among films), against a bar of 11% and 64% for predicting no change", "least_change_taken_as_resolved": "26%"}, "refractive index": {"bar": "missed, with an error in a change of 4.1% among films, against a bar of 3.5% and 19% for predicting no change", "least_change_taken_as_resolved": "7%"}, "dielectric constant κ": {"bar": "missed, with an error in a change of 37% (45% among films), against a bar of 15% and 90% for predicting no change", "least_change_taken_as_resolved": "57%"}, "Tauc gap": {"bar": "missed, with an error in a change of 23%, against a bar of 9% and 39% for predicting no change", "least_change_taken_as_resolved": "26%"}, "mean bond length": {"bar": "missed, with an error in a change of 2.7% among films, against a bar of 2% and 22% for predicting no change", "least_change_taken_as_resolved": "4%"}, "mean coordination number": {"bar": "missed, with an error in a change of 13% (15% among films), against a bar of 10% and 69% for predicting no change", "least_change_taken_as_resolved": "17%"}}}, "atoms_in_the_cell": {"Ge": 10, "O": 69, "Si": 8, "Ta": 6, "Ti": 9}, "density_g_per_cm3": 4.212, "youngs_modulus_gpa": 60.964, "mean_coordination": 4.455, "mean_bond_length_angstrom": 1.789, "formation_energy_ev_per_atom": -2.689, "static_dielectric_constant": 10.088, "refractive_index": 1.868, "tauc_gap_ev": 4.671, "bulk_modulus_gpa": 33.671, "shear_modulus_gpa": 25.439, "electronic_dielectric_constant": 3.376, "hse06_gap_between_levels_at_gamma_ev": 4.854, "failures": [], "structure_from_the_learned_potential": {"cubic_cell_side_angstrom": 11.277, "positions_angstrom": {"Ge": [[6.527, 6.747, 1.492], [10.454, 6.293, 5.559], [7.522, 9.395, 11.227], [1.703, 0.612, 1.31], [0.035, 10.269, 3.582], [8.43, 9.377, 6.18], [8.979, 1.011, 3.566], [0.82, 2.512, 7.328], [6.332, 8.854, 8.207], [7.792, 3.915, 1.793]], "O": [[10.146, 9.12, 6.318], [0.029, 4.253, 1.798], [10.393, 2.289, 6.955], [10.939, 6.949, 0.981], [1.398, 9.499, 7.816], [7.942, 10.915, 6.775], [10.537, 4.554, 5.437], [5.392, 0.398, 2.863], [9.234, 9.77, 0.095], [9.697, 10.77, 4.067], [4.206, 3.128, 4.374], [1.114, 6.314, 10.086], [7.416, 7.714, 0.369], [3.108, 8.181, 6.576], [0.121, 3.084, 10.878], [3.356, 3.107, 9.665], [3.249, 11.199, 6.684], [8.692, 4.342, 7.629], [7.674, 8.212, 7.288], [3.08, 10.317, 9.349], [6.498, 10.473, 0.808], [9.54, 7.88, 9.62], [10.253, 6.438, 7.363], [0.232, 8.704, 2.834], [0.464, 0.194, 2.436], [3.985, 9.211, 3.002], [1.025, 3.987, 8.26], [7.693, 1.533, 4.62], [7.325, 6.108, 8.661], [2.202, 7.612, 0.987], [4.789, 8.058, 8.44], [9.071, 7.835, 2.689], [5.443, 1.11, 8.643], [8.839, 4.508, 3.036], [3.403, 5.772, 8.769], [5.349, 1.35, 5.785], [7.664, 8.999, 4.639], [7.057, 9.631, 9.571], [8.799, 3.178, 0.558], [10.885, 6.194, 3.554], [0.481, 8.828, 10.68], [8.774, 6.728, 5.121], [5.803, 1.927, 0.069], [9.392, 2.492, 9.38], [1.201, 1.152, 8.367], [1.894, 2.318, 1.52], [6.866, 5.13, 0.962], [10.239, 2.235, 3.665], [8.259, 0.867, 1.985], [10.581, 10.401, 9.169], [4.861, 7.119, 1.187], [3.236, 11.108, 1.438], [9.73, 4.991, 10.12], [7.653, 2.092, 7.439], [3.379, 6.09, 3.329], [2.209, 4.534, 0.262], [6.631, 3.907, 5.594], [3.133, 0.334, 4.007], [5.822, 3.805, 8.691], [5.568, 6.05, 6.736], [2.015, 2.396, 6.066], [3.037, 5.373, 6.108], [1.381, 4.001, 3.946], [1.104, 0.263, 11.02], [1.038, 10.152, 4.988], [6.591, 2.873, 2.581], [5.503, 10.156, 7.309], [6.75, 6.927, 3.232], [0.677, 7.21, 5.612]], "Si": [[10.615, 7.394, 2.499], [9.08, 2.733, 7.809], [9.821, 3.436, 10.614], [3.988, 10.836, 2.86], [1.09, 3.543, 0.853], [10.221, 9.232, 10.205], [8.061, 7.588, 3.94], [0.922, 7.353, 0.02]], "Ta": [[2.183, 4.683, 9.6], [10.658, 4.066, 3.589], [1.215, 10.844, 9.28], [6.716, 4.699, 7.378], [9.173, 6.224, 8.817], [3.019, 4.609, 4.44]], "Ti": [[3.563, 9.666, 7.692], [6.194, 2.585, 4.476], [3.51, 7.585, 2.23], [3.406, 1.238, 5.536], [0.669, 8.902, 6.248], [6.457, 0.66, 7.15], [5.063, 2.442, 9.744], [6.491, 0.896, 1.466], [3.917, 6.67, 7.236]]}}, "structure_relaxed_by_dft": {"cubic_cell_side_angstrom": 11.208, "positions_angstrom": {"Ge": [[6.477, 6.698, 1.476], [10.401, 6.263, 5.533], [7.467, 9.335, 11.185], [1.691, 0.621, 1.318], [0.07, 10.199, 3.612], [8.468, 9.341, 6.182], [8.89, 0.955, 3.577], [0.807, 2.527, 7.232], [6.33, 8.78, 8.159], [7.744, 3.873, 1.74]], "O": [[10.176, 9.019, 6.259], [11.186, 4.236, 1.759], [10.317, 2.251, 6.842], [10.833, 6.943, 0.961], [1.421, 9.386, 7.839], [7.991, 10.87, 6.836], [10.47, 4.514, 5.415], [5.356, 0.402, 2.879], [9.168, 9.77, 0.121], [9.66, 10.679, 4.121], [4.185, 3.095, 4.29], [1.087, 6.302, 10.005], [7.409, 7.636, 0.357], [3.056, 8.103, 6.546], [0.182, 3.138, 10.756], [3.282, 3.046, 9.605], [3.229, 11.093, 6.643], [8.666, 4.356, 7.554], [7.736, 8.151, 7.312], [3.094, 10.299, 9.309], [6.4, 10.355, 0.859], [9.461, 7.878, 9.585], [10.223, 6.432, 7.329], [0.264, 8.637, 2.859], [0.434, 0.179, 2.418], [3.959, 9.137, 3.018], [0.995, 3.996, 8.168], [7.58, 1.409, 4.634], [7.227, 6.039, 8.609], [2.173, 7.578, 0.988], [4.768, 8.006, 8.382], [8.998, 7.855, 2.699], [5.419, 1.07, 8.565], [8.737, 4.524, 2.997], [3.41, 5.714, 8.743], [5.277, 1.347, 5.76], [7.595, 8.973, 4.683], [6.979, 9.604, 9.537], [8.771, 3.125, 0.528], [10.783, 6.153, 3.524], [0.478, 8.832, 10.619], [8.71, 6.694, 5.108], [5.784, 1.907, 0.055], [9.377, 2.492, 9.278], [1.205, 1.155, 8.249], [1.885, 2.326, 1.54], [6.765, 5.068, 0.939], [10.116, 2.213, 3.65], [8.22, 0.798, 1.972], [10.498, 10.39, 9.094], [4.818, 7.092, 1.146], [3.223, 11.025, 1.406], [9.641, 5.001, 10.059], [7.564, 2.174, 7.36], [3.376, 6.034, 3.323], [2.231, 4.556, 0.293], [6.602, 3.882, 5.487], [3.065, 0.339, 3.95], [5.731, 3.757, 8.638], [5.537, 5.982, 6.659], [2.036, 2.438, 5.99], [2.985, 5.299, 6.099], [1.34, 3.978, 3.878], [1.095, 0.337, 10.94], [1.113, 10.081, 4.994], [6.578, 2.801, 2.542], [5.518, 10.07, 7.212], [6.682, 6.911, 3.218], [0.743, 7.107, 5.553]], "Si": [[10.528, 7.371, 2.488], [9.033, 2.739, 7.715], [9.789, 3.443, 10.518], [3.959, 10.757, 2.842], [1.102, 3.559, 0.861], [10.143, 9.233, 10.151], [7.986, 7.574, 3.945], [0.897, 7.34, 0.014]], "Ta": [[2.144, 4.654, 9.551], [10.548, 4.044, 3.559], [1.206, 10.805, 9.219], [6.676, 4.611, 7.324], [9.083, 6.235, 8.747], [2.978, 4.549, 4.417]], "Ti": [[3.557, 9.579, 7.687], [6.129, 2.552, 4.416], [3.48, 7.527, 2.221], [3.37, 1.199, 5.5], [0.786, 8.785, 6.224], [6.435, 0.641, 7.078], [4.996, 2.383, 9.681], [6.451, 0.87, 1.466], [3.889, 6.578, 7.178]]}}, "run_times": ["melt and quench on the learned potential PET-MAD-S 1.6 (with VASP's single points, to correct its pressure), 6 runs (98 to 102 atoms): 4,420 to 6,278 s each on 4 vCPUs (Intel Xeon).", "r²SCAN+rVV10 relaxation in VASP, 6 runs (98 to 102 atoms): 1,030 to 11,069 s each on 16 vCPUs (AMD EPYC, Intel Xeon).", "r²SCAN response to a field in VASP, 4 runs (98 to 102 atoms): 1,526 to 3,514 s each on 16 vCPUs (AMD EPYC, Intel Xeon).", "r²SCAN+rVV10 force constants in VASP, 4 runs (98 to 102 atoms): 1,141 to 1,921 s each on 16 vCPUs (AMD EPYC, Intel Xeon).", "r²SCAN+rVV10 elastic constants in VASP, 6 runs (98 to 102 atoms): 1,865 to 3,988 s each on 16 vCPUs (AMD EPYC, Intel Xeon).", "HSE06 levels in VASP, 4 runs (98 to 102 atoms): 256 to 348 s each on 16 vCPUs (AMD EPYC, Intel Xeon).", "r²SCAN optical spectrum in VASP, 4 runs (98 to 102 atoms): 557 to 1,030 s each on 16 vCPUs (AMD EPYC, Intel Xeon).", "r²SCAN response to a field in VASP (again, by damped steps, as the Born charges had missed their sum rule), 2 runs (98 atoms): 2,038 to 3,858 s each on 16 vCPUs (Intel Xeon)."]}